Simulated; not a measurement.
{"formula": "LaRh2Al10", "space_group": "Cmcm", "property": "optical response and colour of a metal", "method": {"name": "r²SCAN", "program": "dft", "known_error": "In our tests on 21 metals, its reflectance near 633 nm missed the measured one by 4 percentage points in the median, but by 19 to 28 in copper, TiN and AuAl₂, and in an earlier test by 38 in VN."}, "notes": ["The spectrum is that of independent particles, without local fields or spin–orbit coupling. The free electrons' damping isn't calculated, but taken as 0.1 eV. The transitions between bands are smeared by 0.1 eV, and their lifetimes, which would smooth peaks and dips, are left out.", "A reflectance is a flat surface's at normal incidence, and the colour is that of its mirror reflection in daylight. They and ε are means over polarisations. The film is free-standing and has that mean ε, and the sunlight is AM1.5G. The sphere is far smaller than the wavelength, and a value for a range is a mean over photon energy.", "r²SCAN misplaces the f levels of La, so the transitions from or to them are unreliable.", "The lowest plasmon is taken as the first energy at which ε₁ rises through zero with an ε₂ under 2, or under 5 if that zero is sharp. The strongest peak of energy loss can lie far higher. Over 8 eV ε₁ often grazes zero, so the plasmon can be many eV wide, and another zero could have counted. Its energy hasn't been tested against measurement."], "values": {"unscreened_plasma_energy_of_free_electrons_eV": 2.75, "least_unscreened_plasma_energy_over_polarisations_eV": 2.5, "polarisation_of_plasmon_and_onset": "along c", "lowest_plasmon_eV": 16.03, "interband_onset_eV": null, "reflectance_percent": {"450 nm": 59, "550 nm": 62, "633 nm": 62, "650 nm": 62}, "permittivity_at_633_nm": {"ε1": -0.42, "ε2": 34}, "interband_ε2": {"0.5 eV": 70, "0.75 eV": 56, "1 eV": 45, "1.25 eV": 40, "1.5 eV": 35, "2 eV": 33, "3 eV": 19, "5 eV": 9.4}, "plasmonic_quality_−ε1/ε2_at_633_nm": 0.01, "colour_CIELAB": {"L*": 83, "a*": 0, "b*": 2, "C*": 2}, "sunlight_absorbed_by_an_opaque_piece_percent": 38, "daylight_through_a_10_nm_film_percent": 15, "width_of_hyperbolic_range_eV": 0.0, "absorption_of_a_small_sphere_in_water_um2_per_um3": {"400 to 700 nm": 11, "700 to 1350 nm": 3.5}, "mean_interband_ε2_from_800_to_2500_nm": 47}, "structure": {"cell": {"a": 9.057, "b": 10.328, "c": 9.167}, "sites": [["La", "4c", 0, 0.1234, 0.25], ["Rh", "8d", 0.25, 0.25, 0], ["Al", "8e", 0.2255, 0, 0], ["Al", "8f", 0, 0.1602, 0.6028], ["Al", "8f", 0, 0.3801, 0.053], ["Al", "8g", 0.146, 0.6272, 0.25], ["Al", "8g", 0.2307, 0.3681, 0.25]], "relaxed_in": "r²SCAN", "starting_structure": "a guess, made by putting other elements into another crystal's structure, and relaxing or resizing it with learned potentials"}, "ground_state": {"method": "r²SCAN", "program": "dft", "energy_above_hull_meV_per_atom": 0, "magnetic_order": "none"}, "notes_on_the_results": {"notes": ["The free electrons' plasma energy is 2.75 eV (2.7 along a, 2.5 along b and 3.1 along c). The plasmon is given for light polarised along c, where the crystal conducts best. That polarisation's ε₁ first rises through zero at 0.59 eV, but with an ε₂ of 62 that is too damped to count as a plasmon. The lowest zero that is sharp, or has little loss, is the plasmon at 16.03 eV.", "For light polarised along c, the ε₂ of the transitions between bands is already over 1 at 0.3 eV, the lowest energy that is looked at, so no onset is given. A clear window, in which it stays under 1 just above the plasmon, is looked for only where the plasmon lies under 5 eV.", "At 633 nm, by axis, ε is 2.0 + 30i along a, −2.8 + 35i along b and −0.50 + 36i along c. Depending on the polarisation, it reflects 59% along a, 64% along b and 63% along c, a contrast of 5 points.", "The absorption of a small sphere of it in water has no strong, clear peak between 0.5 and 5 eV, but rises to 55 μm² per μm³ by 5 eV. The sphere's plasmon needs ε₁ near −3.5 and a small ε₂.", "From 1.86 eV to 2.07 eV, ε₁ is negative for one polarisation and positive for another, and that is the widest of several such stretches. But to count as hyperbolic it has to be larger in size than ε₂ in both, and no such range is 0.05 eV wide. Within that stretch it comes nearest at 1.95 eV, where ε is 2.1 + 30i along a, −2.6 + 35i along b and −0.25 + 37i along c."]}, "run_times": {"this_property": ["r²SCAN single point with independent-particle optics (26 atoms, 150 k-points, 75-point k-mesh for the optics, 248 bands, k·p interpolation between the k-points): 54 s on 16 vCPUs (AMD EPYC)."]}}